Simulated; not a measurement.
{"material": "amorphous SiO₂/largely crystalline HfO₂ with an oxide layer of 50% C and 50% Y", "family": "dipole layers between amorphous silica and largely crystalline hafnia", "design": {"dopant": "Y", "codopant": "C", "share": 50}, "added_cations_1e14_per_cm2": {"C": 3.63, "Y": 3.63}, "method": "Learned potentials made this structure. NEP89 quenched the two films, and PET-MAD relaxed them, and then, with every mass set to 25 u, melted the middle of the stack at 5000 K, held it at 3200 K for 4.5 ps, cooled it to 1400 K in 9 ps and then to 100 K, and relaxed it. r²SCAN at 500 eV (PAW, Γ point, dipole correction) then relaxed it for up to 12 steps, towards 0.12 eV/Å. Atoms tagged 0 stayed where the potentials put them, and those tagged 2 moved as one body. The undoped stacks' and crystalline oxides' values were calculated beforehand in the DFT code, with the same PAW files. A threshold shift is the vacuum step of a blank, which is the same stack with a layer of HfO₂, less this stack's. In trials with C alone, no chain of bonds joined the silica to the hafnia in 12 of 16 cells. The shift of such a cell is that of two separate faces with the oxide between them, and not of a bonded gate stack. About half of the carbon was free CO₂.", "check_against_measurements": "This method missed its check: for six elements, differences between mean shifts were 0.32 V off, where 0.25 was allowed and predicting no change gives 0.44. That supports a large change's direction, and not its size. The other quantities are unchecked. No measured shift was compared for C. Measured with Y alone, in other stacks: −0.14 V for 0.1 nm of its oxide, and −0.22 V for 0.7 nm (Zheng et al., IEEE Transactions on Electron Devices, 2022).", "limits": "There is no silicon channel, gate metal or fixed charge, and the layer was put at the interface by hand. The potentials have no explicit long-range electrostatics. PET-MAD's energies favour large dipoles more than r²SCAN's do, so it probably exaggerates differences between layers. The slab's free faces can set its gap. The melt's height is fixed by an assumed volume for each oxide, which the added thickness mostly repeats.", "note": "This is one small glass. Its step scatters from glass to glass by 0.6 to 1.2 V, depending on the layer, so only the mean of many is a prediction. A state's shares are as the DFT code divides it among the atoms, and another division would give other shares.", "zero_of_the_shifts": "The blank only adds HfO₂ to HfO₂, which should shift nothing, yet its vacuum step lies 0.26 ± 0.05 V from that of the stack with no layer, for an unknown cause. So the zero of these shifts is unsure by about that much, and those from the blank were mostly more negative than the measured ones.", "threshold_shift_of_all_cells_V": {"mean": -0.481, "standard_error": 0.088, "cells": 124, "mean_from_the_stack_with_no_layer": -0.215}, "r2SCAN": {"vacuum_step_hafnia_less_silica_eV": -1.543, "slab_gap_eV": 4.459, "highest_filled_state_shares": {"Si": 0.03, "O": 0.94, "Hf": 0.01, "C": 0.0, "Y": 0.02}, "lowest_empty_state_shares": {"Si": 0.0, "O": 0.39, "Hf": 0.61, "C": 0.0, "Y": 0.0}, "threshold_shift_V": -0.309, "largest_force_left_eV_per_angstrom": 0.107, "dopants": {"C": {"effective_coordination_number": 2.48, "oxygen_bond_angstrom": 1.22, "share_of_its_oxygens_on_Si": 0.0, "share_of_its_oxygens_on_Hf": 0.4}, "Y": {"effective_coordination_number": 4.99, "oxygen_bond_angstrom": 2.226, "share_of_its_oxygens_on_Si": 0.37, "share_of_its_oxygens_on_Hf": 0.53}}, "Si_O_Si_bridges": 45, "oxygens_on_one_Si": 6, "O_O_bonds": 0}, "structure_from_the_learned_potentials": {"cell_angstrom": [10.5, 10.5, 30.0], "elements": "Si Si Si O O O O O Si O O O O O O O O O Si O Si O O O Si O O O O O Si O Si O O Si Si O Si Si Si O O O Si O O O Si O O Si O Si Si O O O O O O O O Si O O O Si Si O Si Si Hf O O Hf Hf O Hf O O O O O O Hf O Hf O Hf Hf O O Hf Hf O O O O Hf O O Hf O O O O Hf Hf Hf O Hf O O O O O Hf O O O O O Hf O Hf Hf O Hf O O O Hf O Hf O O O O O Hf O O O C Y O Y O C O O O Y C O O O O O Y O O O O C", "tags": "1010001100100101101101001010101101011000111101100110110100011001010110001221222122211212222212121222111211211122111121211121212211112222212111211111111111111111111111", "positions_angstrom": [[4.578, 8.301, 13.262], [5.356, 6.507, 5.972], [5.556, 1.546, 9.312], [4.18, 5.397, 5.812], [1.628, 4.806, 5.74], [1.114, 8.47, 7.906], [4.967, 2.451, 10.514], [4.885, 4.134, 12.58], [8.049, 5.33, 6.184], [6.78, 2.412, 8.637], [0.775, 1.767, 12.594], [6.089, 2.103, 6.12], [2.906, 4.525, 8.036], [3.352, 1.958, 12.484], [0.042, 10.028, 6.108], [9.005, 3.199, 11.845], [3.33, 8.816, 14.152], [6.75, 5.894, 5.379], [2.978, 5.59, 9.249], [4.854, 9.3, 12.006], [1.043, 8.726, 6.314], [5.582, 8.067, 9.827], [2.514, 9.02, 5.755], [9.442, 9.755, 8.44], [0.466, 1.853, 9.568], [4.476, 9.098, 7.659], [4.436, 6.781, 12.652], [7.927, 3.803, 6.693], [2.212, 10.177, 12.112], [8.487, 1.21, 6.89], [9.706, 4.254, 10.824], [1.948, 1.496, 10.166], [0.017, 8.71, 9.064], [10.363, 5.344, 11.837], [3.513, 2.834, 6.099], [2.111, 1.28, 11.75], [9.69, 1.719, 12.052], [0.571, 7.324, 5.654], [4.574, 1.642, 6.472], [4.758, 7.742, 8.492], [4.853, 2.559, 12.128], [9.846, 1.131, 10.534], [2.551, 1.604, 15.8], [5.938, 1.828, 12.996], [0.358, 5.767, 6.093], [0.269, 3.422, 9.898], [0.645, 9.3, 10.39], [5.62, 6.753, 7.555], [9.351, 6.058, 8.619], [1.582, 5.778, 10.033], [8.8, 4.999, 9.722], [4.083, 9.208, 6.078], [4.09, 5.285, 10.397], [1.33, 5.953, 11.622], [9.804, 0.37, 7.312], [9.71, 7.379, 9.454], [4.896, 7.964, 5.353], [0.142, 5.61, 7.714], [4.504, 1.344, 8.076], [8.806, 0.978, 13.131], [2.447, 5.112, 12.431], [0.369, 1.413, 8.016], [4.37, 0.25, 5.654], [4.018, 5.37, 12.028], [9.456, 5.36, 5.358], [1.539, 7.495, 12.031], [3.315, 7.041, 8.659], [1.039, 9.01, 11.902], [6.035, 9.266, 10.857], [8.207, 6.273, 7.505], [3.06, 4.377, 6.412], [7.349, 2.369, 7.101], [6.853, 7.498, 15.786], [9.88, 5.207, 24.59], [6.384, 8.014, 24.646], [7.89, 10.383, 20.552], [1.134, 9.165, 24.215], [9.882, 10.457, 24.592], [8.131, 3.914, 24.22], [9.212, 3.31, 15.193], [1.132, 7.695, 22.824], [1.131, 5.171, 22.632], [2.881, 5.207, 24.586], [10.194, 3.715, 20.204], [9.889, 6.216, 21.018], [2.882, 1.332, 23.116], [0.93, 1.198, 18.913], [8.134, 9.164, 24.219], [6.379, 2.764, 24.647], [6.381, 1.328, 23.121], [1.132, 3.915, 24.214], [8.13, 2.444, 22.833], [5.415, 4.274, 18.92], [2.883, 6.581, 23.116], [8.302, 4.859, 20.568], [4.64, 10.42, 22.634], [6.404, 1.239, 21.027], [2.883, 8.017, 24.642], [4.638, 5.172, 22.634], [4.632, 3.915, 24.217], [1.978, 8.272, 17.356], [6.649, 8.782, 17.322], [1.338, 0.071, 20.434], [8.133, 7.694, 22.83], [8.202, 0.687, 18.636], [3.155, 9.48, 19.869], [8.131, 5.168, 22.636], [2.595, 7.671, 19.272], [9.893, 7.34, 19.262], [4.505, 5.198, 20.39], [4.635, 7.696, 22.828], [9.88, 1.329, 23.119], [6.074, 9.317, 20.346], [4.41, 6.817, 19.079], [2.934, 1.184, 21.035], [6.457, 6.001, 20.943], [8.131, 10.419, 22.637], [6.743, 0.393, 17.264], [6.382, 5.205, 24.593], [2.791, 6.487, 21.014], [10.105, 1.936, 16.739], [1.141, 6.147, 18.995], [1.13, 10.42, 22.632], [9.697, 2.152, 18.94], [9.885, 8.017, 24.642], [4.691, 0.318, 20.28], [4.636, 9.165, 24.217], [1.13, 2.444, 22.825], [1.283, 4.894, 20.566], [9.165, 3.768, 17.397], [6.715, 2.44, 16.635], [8.476, 8.588, 19.873], [6.384, 6.579, 23.12], [4.633, 2.446, 22.827], [9.881, 6.58, 23.118], [6.383, 10.455, 24.595], [2.884, 10.458, 24.585], [7.824, 3.288, 19.488], [2.88, 2.767, 24.64], [0.676, 9.502, 16.061], [6.947, 4.099, 17.737], [2.952, 3.955, 20.356], [9.882, 2.767, 24.644], [9.761, 0.917, 20.866], [2.453, 2.462, 16.591], [6.511, 7.555, 19.206], [3.293, 5.593, 15.488], [8.246, 9.334, 13.539], [6.64, 5.719, 16.62], [0.799, 8.59, 16.928], [7.287, 0.136, 15.315], [1.181, 6.416, 14.993], [8.253, 6.009, 18.914], [7.409, 2.099, 14.462], [9.509, 3.01, 16.372], [10.245, 8.022, 17.373], [0.776, 8.661, 19.955], [0.084, 9.347, 13.142], [5.996, 0.138, 9.959], [8.5, 7.738, 14.959], [1.816, 10.212, 14.438], [5.902, 8.225, 14.204], [2.389, 3.329, 17.335], [7.424, 9.026, 11.59], [5.13, 0.668, 18.371], [2.239, 6.011, 15.236]]}, "structure_after_r2SCAN": {"cell_angstrom": [10.5, 10.5, 30.0], "elements": "Si Si Si O O O O O Si O O O O O O O O O Si O Si O O O Si O O O O O Si O Si O O Si Si O Si Si Si O O O Si O O O Si O O Si O Si Si O O O O O O O O Si O O O Si Si O Si Si Hf O O Hf Hf O Hf O O O O O O Hf O Hf O Hf Hf O O Hf Hf O O O O Hf O O Hf O O O O Hf Hf Hf O Hf O O O O O Hf O O O O O Hf O Hf Hf O Hf O O O Hf O Hf O O O O O Hf O O O C Y O Y O C O O O Y C O O O O O Y O O O O C", "tags": "1010001100100101101101001010101101011000111101100110110100011001010110001221222122211212222212121222111211211122111121211121212211112222212111211111111111111111111111", "positions_angstrom": [[4.743, 8.194, 13.248], [5.356, 6.507, 5.972], [5.581, 1.505, 9.307], [4.18, 5.397, 5.812], [1.628, 4.806, 5.74], [1.114, 8.47, 7.906], [5.005, 2.334, 10.568], [4.958, 4.086, 12.543], [8.049, 5.33, 6.184], [6.78, 2.412, 8.637], [0.745, 1.696, 12.554], [6.089, 2.103, 6.12], [2.906, 4.525, 8.036], [3.331, 1.97, 12.504], [0.042, 10.028, 6.108], [9.034, 3.156, 11.833], [3.5, 8.691, 14.152], [6.75, 5.894, 5.379], [2.999, 5.582, 9.24], [5.04, 9.273, 12.062], [1.043, 8.726, 6.314], [5.565, 8.042, 9.835], [2.514, 9.02, 5.755], [9.442, 9.755, 8.44], [0.504, 1.838, 9.564], [4.476, 9.098, 7.659], [4.536, 6.728, 12.547], [7.927, 3.803, 6.693], [2.278, 10.132, 12.147], [8.487, 1.21, 6.89], [9.753, 4.229, 10.837], [1.965, 1.43, 10.182], [0.017, 8.71, 9.064], [10.423, 5.302, 11.866], [3.513, 2.834, 6.099], [2.118, 1.235, 11.775], [9.677, 1.649, 11.99], [0.571, 7.324, 5.654], [4.574, 1.642, 6.472], [4.758, 7.742, 8.492], [4.866, 2.493, 12.176], [9.842, 1.113, 10.462], [3.083, 1.024, 16.023], [5.885, 1.76, 13.128], [0.358, 5.767, 6.093], [0.328, 3.406, 9.918], [0.667, 9.266, 10.406], [5.62, 6.753, 7.555], [9.351, 6.058, 8.619], [1.613, 5.757, 10.039], [8.85, 4.989, 9.74], [4.083, 9.208, 6.078], [4.142, 5.224, 10.338], [1.392, 5.909, 11.632], [9.804, 0.37, 7.312], [9.71, 7.379, 9.45], [4.896, 7.964, 5.353], [0.142, 5.61, 7.714], [4.504, 1.344, 8.076], [8.756, 0.812, 12.961], [2.535, 5.065, 12.402], [0.369, 1.413, 8.016], [4.37, 0.25, 5.654], [4.097, 5.31, 11.964], [9.456, 5.36, 5.358], [1.612, 7.452, 12.032], [3.315, 7.041, 8.659], [1.109, 8.967, 11.904], [6.126, 9.223, 10.821], [8.207, 6.273, 7.505], [3.06, 4.377, 6.412], [7.349, 2.369, 7.101], [7.1, 7.104, 15.656], [10.352, 4.566, 24.556], [6.856, 7.373, 24.611], [8.35, 9.753, 20.492], [1.606, 8.524, 24.18], [10.354, 9.816, 24.557], [8.603, 3.274, 24.185], [9.512, 2.704, 15.153], [1.604, 7.055, 22.79], [1.603, 4.53, 22.598], [3.353, 4.567, 24.552], [10.679, 3.091, 20.162], [10.359, 5.592, 20.979], [3.354, 0.691, 23.082], [1.398, 0.594, 18.852], [8.606, 8.524, 24.185], [6.851, 2.124, 24.612], [6.853, 0.688, 23.087], [1.604, 3.275, 24.18], [8.602, 1.803, 22.798], [5.956, 3.805, 18.885], [3.355, 5.941, 23.082], [8.78, 4.238, 20.547], [5.113, 9.78, 22.599], [6.876, 0.601, 20.992], [3.355, 7.377, 24.607], [5.11, 4.531, 22.6], [5.105, 3.274, 24.182], [2.414, 7.663, 17.32], [7.037, 8.328, 17.238], [1.799, -0.537, 20.385], [8.605, 7.054, 22.796], [8.637, 0.112, 18.585], [3.598, 8.88, 19.823], [8.603, 4.527, 22.602], [3.051, 7.068, 19.228], [10.366, 6.71, 19.227], [4.994, 4.649, 20.359], [5.107, 7.055, 22.794], [10.352, 0.688, 23.084], [6.536, 8.707, 20.228], [4.874, 6.261, 19.046], [3.388, 0.568, 21.002], [6.944, 5.435, 20.913], [8.604, 9.778, 22.602], [7.122, -0.06, 17.235], [6.854, 4.565, 24.559], [3.253, 5.886, 20.978], [10.616, 1.333, 16.576], [1.616, 5.529, 18.966], [1.603, 9.78, 22.598], [10.161, 1.541, 18.885], [10.357, 7.376, 24.608], [5.146, -0.298, 20.247], [5.108, 8.524, 24.182], [1.602, 1.803, 22.791], [1.772, 4.268, 20.525], [9.664, 3.12, 17.352], [7.111, 2.011, 16.683], [8.929, 7.963, 19.781], [6.856, 5.938, 23.086], [5.105, 1.805, 22.792], [10.354, 5.939, 23.084], [6.855, 9.814, 24.561], [3.356, 9.817, 24.55], [8.3, 2.7, 19.445], [3.352, 2.127, 24.606], [1.069, 8.918, 16.093], [7.49, 3.684, 17.718], [3.463, 3.376, 20.303], [10.355, 2.126, 24.609], [10.226, 0.292, 20.812], [2.931, 1.94, 16.74], [6.991, 6.947, 19.045], [3.834, 5.472, 15.427], [8.368, 9.104, 13.438], [7.089, 5.363, 16.653], [1.23, 7.964, 16.902], [7.498, -0.194, 15.239], [1.606, 5.991, 15.018], [8.729, 5.353, 18.859], [7.498, 1.81, 14.466], [9.943, 2.386, 16.285], [10.695, 7.334, 17.315], [1.223, 8.044, 19.912], [0.174, 9.264, 13.174], [6.067, 0.088, 9.913], [8.696, 7.427, 14.78], [1.933, 9.989, 14.526], [6.067, 7.982, 14.176], [2.815, 2.88, 17.388], [7.546, 8.917, 11.468], [5.524, 0.152, 18.352], [2.72, 5.741, 15.218]]}, "run_times": ["melt and quench of 2 cells with the learned potential PET-MAD, 64 runs (166 atoms): 2,106 to 6,745 s each on 4 vCPUs (AMD EPYC, Intel Xeon).", "r²SCAN relaxation, 125 runs (166 atoms): 161 to 999 s each on 16 vCPUs (AMD EPYC, Intel Xeon).", "HSE06 single point, 4 runs (166 atoms): 435 to 1,223 s each on 16 vCPUs (AMD EPYC, Intel Xeon)."]}